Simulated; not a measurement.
{"formula": "RhNbO4", "space_group": "I4_1md", "property": "infrared spectrum", "method": {"name": "r²SCAN, from the harmonic vibrations at Γ and the Born charges", "program": "dft", "known_error": "In our tests of r²SCAN on 200 measured infrared and Raman lines of 41 crystals, half of the frequencies were within 1.6% and nine in ten within 7%, soft ones worst, but no intensity was compared with a measurement."}, "notes": ["By symmetry, the optical modes are 6B1 + 2B2, seen in Raman spectra alone; 5A1 + 9E, seen in both Raman and infrared spectra; and 2A2, seen in neither.", "Only a few kinds of bond are examined in naming a mode's motion, so it may also stretch others.", "The lines are at their harmonic, transverse frequencies. Stability away from Γ wasn't calculated. Intensities are areas, averaged over directions and for a mole of the formula as it's written. A relative one has the largest as 100, and is null where symmetry forbids the line. Brackets give the direction of the field that is absorbed. Only the main shares of the kinetic energy are given.", "The remaining notes are on the crystal's structure and ground state.", "In our tests on compounds of Rh, Ir, Pd, Pt or Au with oxygen or a halogen, the gap in r²SCAN was typically 30 to 50% narrower than HSE06's, which may itself be too wide."], "caution": "Some of these results are doubtful; see the notes after them.", "structure": {"cell": {"a": 6.702, "c": 5.99}, "sites": [["Rh", "4a", 0, 0, 0], ["Nb", "4a", 0, 0, 0.4831], ["O", "8b", 0, 0.1955, 0.7423], ["O", "8b", 0, 0.2043, 0.2599]], "relaxed_in": "r²SCAN", "starting_structure": "a calculated one from the Materials Project"}, "values": {"infrared_active_lines": 14, "strongest_line_cm-1": 425, "its_intensity_km_per_mol": 1225, "total_intensity_km_per_mol": 7360, "highest_polar_longitudinal_frequency_cm-1": 813, "lines": [{"frequency_cm-1": 116, "symmetry": "E (⊥ c)", "relative_intensity": 86, "raman_active": true, "kinetic_energy": "Nb 48%, Rh 34%, O 18%"}, {"frequency_cm-1": 123, "symmetry": "B2", "relative_intensity": null, "raman_active": true, "kinetic_energy": "O 100%"}, {"frequency_cm-1": 182, "symmetry": "B1", "relative_intensity": null, "raman_active": true, "kinetic_energy": "Nb 64%, Rh 30%"}, {"frequency_cm-1": 185, "symmetry": "E (⊥ c)", "relative_intensity": 51, "raman_active": true, "kinetic_energy": "Nb 47%, O 38%"}, {"frequency_cm-1": 245, "symmetry": "B1", "relative_intensity": null, "raman_active": true, "kinetic_energy": "Rh 59%, Nb 30%"}, {"frequency_cm-1": 257, "symmetry": "E (⊥ c)", "relative_intensity": 18, "raman_active": true, "kinetic_energy": "O 60%, Rh 27%"}, {"frequency_cm-1": 268, "symmetry": "A1 (∥ c)", "relative_intensity": 40, "raman_active": true, "kinetic_energy": "Nb 55%, Rh 33%"}, {"frequency_cm-1": 291, "symmetry": "B2", "relative_intensity": null, "raman_active": true, "kinetic_energy": "O 100%"}, {"frequency_cm-1": 299, "symmetry": "A2", "relative_intensity": null, "raman_active": false, "kinetic_energy": "O 100%"}, {"frequency_cm-1": 307, "symmetry": "E (⊥ c)", "relative_intensity": 0, "raman_active": true, "kinetic_energy": "Rh 49%, Nb 40%"}, {"frequency_cm-1": 355, "symmetry": "E (⊥ c)", "relative_intensity": 22, "raman_active": true, "kinetic_energy": "O 72%, Rh 20%"}, {"frequency_cm-1": 386, "symmetry": "A2", "relative_intensity": null, "raman_active": false, "kinetic_energy": "O 100%"}, {"frequency_cm-1": 425, "symmetry": "A1 (∥ c)", "relative_intensity": 100, "raman_active": true, "kinetic_energy": "O 90%", "motion": "stretches Nb–O"}, {"frequency_cm-1": 456, "symmetry": "E (⊥ c)", "relative_intensity": 21, "raman_active": true, "kinetic_energy": "O 92%", "motion": "stretches Rh–O"}, {"frequency_cm-1": 476, "symmetry": "B1", "relative_intensity": null, "raman_active": true, "kinetic_energy": "O 92%", "motion": "stretches Rh–O"}, {"frequency_cm-1": 488, "symmetry": "E (⊥ c)", "relative_intensity": 63, "raman_active": true, "kinetic_energy": "O 97%", "motion": "stretches Nb–O"}, {"frequency_cm-1": 525, "symmetry": "A1 (∥ c)", "relative_intensity": 41, "raman_active": true, "kinetic_energy": "O 78%, Rh 22%", "motion": "stretches Rh–O"}, {"frequency_cm-1": 543, "symmetry": "E (⊥ c)", "relative_intensity": 53, "raman_active": true, "kinetic_energy": "O 96%", "motion": "stretches Rh–O"}, {"frequency_cm-1": 568, "symmetry": "B1", "relative_intensity": null, "raman_active": true, "kinetic_energy": "O 98%", "motion": "stretches Rh–O"}, {"frequency_cm-1": 610, "symmetry": "A1 (∥ c)", "relative_intensity": 6, "raman_active": true, "kinetic_energy": "O 100%", "motion": "stretches Rh–O"}, {"frequency_cm-1": 691, "symmetry": "B1", "relative_intensity": null, "raman_active": true, "kinetic_energy": "O 94%", "motion": "stretches Nb–O"}, {"frequency_cm-1": 709, "symmetry": "E (⊥ c)", "relative_intensity": 89, "raman_active": true, "kinetic_energy": "O 91%", "motion": "stretches Rh–O and Nb–O"}, {"frequency_cm-1": 802, "symmetry": "A1 (∥ c)", "relative_intensity": 10, "raman_active": true, "kinetic_energy": "O 96%", "motion": "stretches Nb–O and Rh–O"}, {"frequency_cm-1": 812, "symmetry": "B1", "relative_intensity": null, "raman_active": true, "kinetic_energy": "O 98%", "motion": "stretches Nb–O and Rh–O"}]}, "ground_state": {"method": "r²SCAN", "program": "dft", "energy_above_hull_meV_per_atom": 12, "magnetic_order": "none"}, "notes_on_the_results": {"notes": ["The second strongest line, at 709 cm⁻¹, is 89% as strong as the strongest, so a small error could make them change places.", "The Born charges, as means over directions and each element's atoms, are 1.79 for Rh, 7.58 for Nb and −2.34 for O. A line's dipole needn't follow from the mean Born charges, since their principal values run from 1.09 to 2.33 for Rh and from −4.68 to −0.79 for O.", "The remaining notes are on the crystal's structure and ground state.", "The crystal lies 12 meV per atom above another structure of this formula, one from our own calculations in space group P-42_1m."]}, "run_times": {"this_property": ["r²SCAN DFPT Γ-point phonons, permittivity and Born charges with their ground state (12 atoms, 192 k-points, further k-points of its own for the field's response): 2.4 min on 4 vCPUs (Intel Xeon 6975P-C)."]}}